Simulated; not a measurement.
{"formula": "C28H32ClCuN8S4", "space_group": "I-4", "property": "spin–orbit splittings at the band edges", "method": {"name": "r²SCAN with spin–orbit coupling", "program": "dft", "known_error": "In our tests on 11 semiconductors with no atom heavier than tellurium, r²SCAN's split-off energies were typically 5% under the measured ones (in Carrier and Wei, arXiv:cond-mat/0403409), while its gaps are usually too narrow, and its spin splittings have had only one test against measurement (Sakano et al., arXiv:1205.3005)."}, "notes": ["The bands, and so the gap, were made self-consistent with spin–orbit coupling, with no atom moved.", "Coordinates of k are in the reciprocal axes of the conventional cell.", "The remaining notes are on the crystal's structure and ground state.", "r²SCAN+rVV10 puts Cu's and Ag's filled d levels too high, so such a compound's gap is typically 0.6 to 1.1 eV too narrow, and can close."], "structure": {"cell": {"a": 11.252, "c": 12.673}, "sites": [["N", "8g", 0.0558, 0.1465, 0.7885], ["N", "8g", 0.1337, 0.7414, 0.2421], ["H", "8g", 0.0134, 0.8908, 0.8292], ["H", "8g", 0.0481, 0.628, 0.4348], ["H", "8g", 0.0551, 0.6152, 0.9523], ["H", "8g", 0.0907, 0.6624, 0.2309], ["H", "8g", 0.1153, 0.9094, 0.6567], ["H", "8g", 0.1674, 0.8041, 0.4926], ["H", "8g", 0.1915, 0.7472, 0.3028], ["H", "8g", 0.1576, 0.3481, 0.7187], ["Cu", "2a", 0, 0, 0], ["C", "8g", 0.0278, 0.6736, 0.508], ["C", "8g", 0.0276, 0.2101, 0.6955], ["C", "8g", 0.0658, 0.8311, 0.6329], ["C", "8g", 0.0642, 0.3679, 0.5716], ["C", "8g", 0.094, 0.7718, 0.54], ["C", "8g", 0.1002, 0.8368, 0.1885], ["C", "8g", 0.0905, 0.3118, 0.6664], ["S", "8g", 0.0054, 0.1755, 0.0914], ["Cl", "2c", 0, 0.5, 0.25]], "relaxed_in": "r²SCAN+rVV10", "starting_structure": "a measured one from the Crystallography Open Database"}, "values": {"r²SCAN_gap_without_the_coupling_eV": 2.73, "r²SCAN_gap_with_the_coupling_eV": 2.71, "valence_top_at": "Γ", "conduction_bottom_at": "near k = (0, 0, 0.58)", "valence_spin_splitting_meV": 0, "valence_spin_splitting_coefficient_α_eV_Å": "under 0.05", "conduction_spin_splitting_meV": 0}, "ground_state": {"method": "r²SCAN+rVV10", "program": "dft", "energy_above_hull_meV_per_atom": 162, "magnetic_order": "none"}, "notes_on_the_results": {"notes": ["Without the coupling, the valence edge at Γ has three levels within 89 meV. With it, the second pair of levels there lies 93 meV lower than the first, and the third 119 meV lower. The closest fit to one threefold level has a split-off energy of 60 meV, with the reverse of the coupling's sign in p orbitals. That doesn't count as a value, since unrelated levels can fit an energy so far under their spread by chance.", "Without the coupling, the conduction edge isn't a threefold level that lies clear of the other bands, so it gets no split-off energy.", "Spins at the valence edge: the band's two branches lie within 1 meV of each other. Near Γ they have no splitting that is linear in k, or one with a coefficient under 0.05 eV Å.", "Spins at the conduction edge: the band's two branches lie within 1 meV of each other. The edge is a valley away from the k-points at which time reversal makes them meet, so it has no linear coefficient.", "The remaining notes are on the crystal's structure and ground state.", "Its volume ends 5% smaller than in the measured structure from which it began. The calculation leaves out thermal and zero-point expansion."]}, "run_times": {"this_property": ["r²SCAN single point, 2 runs (74 atoms): 25 s (16 k-points) and 28 s (4×4×4 k-mesh) on 16 vCPUs (Intel Xeon).", "r²SCAN single point with band energies, 2 runs (74 atoms, 16 k-points): 46 s (bands at 10 k-points) and 51 s (bands at 14 k-points) on 16 vCPUs (Intel Xeon).", "r²SCAN+SOC single point with band energies (74 atoms, 16 k-points, with a search for the band edges over many further k-points): 3.2 min on 16 vCPUs (Intel Xeon).", "Together these used 91 vCPU-minutes."]}}